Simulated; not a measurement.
{"formula": "SrWO4", "space_group": "I4_1/a", "property": "the optical frequencies, with the atoms that move in each", "method": {"name": "lattice dynamics at Γ, starting from the crystal as relaxed in r²SCAN", "program": "our DFT code", "run_in": "r²SCAN", "as_run": ["Our DFT code calculated the vibrations at Γ by perturbation theory in r²SCAN, for the relaxed crystal."], "in_general": "The harmonic frequencies at the zone centre of the primitive cell are calculated in the ground state's own method and magnetic order, for a metal or an insulator. They leave out the longitudinal shift, anharmonicity and the rest of the zone, so they can't show that a crystal is stable. Against 15 or more crystals' measurements, r²SCAN's and HSE06's highest frequency was typically 2 or 3% off, more if soft. Our DFT code gives the force constants, or VASP the forces on displaced atoms, from which our own scripts take them. The scripts impose the crystal's symmetry and the acoustic sum rule, and find the modes."}, "notes": ["Our DFT code calculated the vibrations at Γ by perturbation theory in r²SCAN, for the relaxed crystal."], "structure": {"origin_choice": 2, "cell": {"a": 5.431, "c": 11.93}, "sites": [["Sr", "4a", 0, 0.25, 0.125], ["W", "4b", 0, 0.25, 0.625], ["O", "16f", 0.1411, 0.015, 0.7076]], "relaxed_in": "r²SCAN", "starting_structure": "a calculated one from the Materials Project"}, "values": {"lowest_optical_vibration_at_Γ_in_cm⁻¹": 75, "highest_vibration_at_Γ_without_the_longitudinal_shift_in_cm⁻¹": 933}, "notes_on_the_results": {"notes": ["Optical vibrations at Γ in cm⁻¹, each with the element that has the largest share of its kinetic energy: 75 (79% W), 103 (×2, 67% W), 133 (×2, 82% Sr), 134 (×2, 75% O), 142 (71% Sr), 153 (×2, 50% Sr), 164 (93% Sr), 195 (100% O), 240 (×2, 92% O), 241 (100% O), 252 (90% O), 306 (×2, 90% O), 335 (99% O), 335 (100% O), 374 (97% O), 380 (×2, 95% O), 408 (98% O), 412 (100% O), 800 (90% O), 802 (×2, 88% O), 808 (×2, 88% O), 840 (87% O), 931 (100% O), 933 (100% O). In a polar crystal these are the transverse frequencies.", "Each element's frequency in cm⁻¹, if one of its atoms moved in every primitive cell, all in step, with the other atoms held, as a root mean square over sites and directions: Sr 138, W 303 and O 527. The root mean square of all the frequencies at Γ, with the three acoustic ones as zero, is 451 cm⁻¹."]}, "run_times": {"this_calculation": ["Our DFT code, r²SCAN DFPT Γ-point phonons with their ground state (12 atoms, 75 k-points): 18 s on 16 vCPUs (AMD EPYC)."]}}